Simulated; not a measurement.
{"series": "Ions by the loss of X from AsClX2, in the gas", "what_changes": "the ligand X", "about": "These values are gathered from the members' own records, and the series may have further members that aren't given here. A pair of members is compared in the methods that have both. The methods disagree on it if two put it in opposite orders, each by more than any stated margin, and it's otherwise too close to tell if one is within that margin. Signs are counted likewise. A percentage is null where the mean size is within the margin. Agreement between methods doesn't show that they're right.", "quantities": [{"quantity": "the threshold at 0 K of dissociative attachment, with the electron on what is lost, in eV", "methods_and_checks": ["A threshold is the least energy that an electron has to bring for the parts at rest, with no barrier or resonance calculated, and a negative one means that the step gives out energy. Single points in PySCF, in a triple-zeta basis with diffuse functions (quadruple zeta for CCSD(T)), on ωB97X-D3(BJ) structures, with a shared spin–orbit shift and, unless the value is vertical, zero-point energy. A member may never have been made. Each ion has the lowest form that any start reached. Other isomers weren't searched for, and may lie lower. Thresholds of attachment aren't checked against measurements."], "members": [{"member": "e⁻ + AsH2Cl → AsHCl + H⁻ (X = H)", "ωB97M-V": 2.15, "PBE0-D3(BJ)": 2.26, "r²SCAN-D4": 2.18, "B2GP-PLYP-D3(BJ)": 2.34, "CCSD(T)": 2.22}, {"member": "e⁻ + AsF2Cl → AsFCl + F⁻ (X = F)", "ωB97M-V": 1.4, "PBE0-D3(BJ)": 1.38, "r²SCAN-D4": 1.44, "B2GP-PLYP-D3(BJ)": 1.34, "CCSD(T)": 1.45}, {"member": "e⁻ + AsClBr2 → AsClBr + Br⁻ (X = Br)", "ωB97M-V": -0.77, "PBE0-D3(BJ)": -0.67, "r²SCAN-D4": -0.72, "B2GP-PLYP-D3(BJ)": -0.69, "CCSD(T)": -0.76}], "agreement": {"margin": 0.05, "all methods": {"on_each_member's_sign": {"agree": 3, "disagree": 0}, "on_each_pair's_order": {"agree": 3, "disagree": 0}}, "PBE0-D3(BJ) against ωB97M-V": {"on_each_member's_sign": {"agree": 3, "disagree": 0}, "on_each_pair's_order": {"agree": 3, "disagree": 0}, "mean_difference": 0.0633, "mean_absolute_difference_as_percent_of_the_mean_size": 5.3, "mean_absolute_difference_in_changes_between_members_as_percent_of_their_mean_size": 4.5}, "r²SCAN-D4 against ωB97M-V": {"on_each_member's_sign": {"agree": 3, "disagree": 0}, "on_each_pair's_order": {"agree": 3, "disagree": 0}, "mean_difference": 0.04, "mean_absolute_difference_as_percent_of_the_mean_size": 2.8, "mean_absolute_difference_in_changes_between_members_as_percent_of_their_mean_size": 0.7}, "B2GP-PLYP-D3(BJ) against ωB97M-V": {"on_each_member's_sign": {"agree": 3, "disagree": 0}, "on_each_pair's_order": {"agree": 3, "disagree": 0}, "mean_difference": 0.07, "mean_absolute_difference_as_percent_of_the_mean_size": 7.6, "mean_absolute_difference_in_changes_between_members_as_percent_of_their_mean_size": 8.6}, "CCSD(T) against ωB97M-V": {"on_each_member's_sign": {"agree": 3, "disagree": 0}, "on_each_pair's_order": {"agree": 3, "disagree": 0}, "mean_difference": 0.0433, "mean_absolute_difference_as_percent_of_the_mean_size": 3.0, "mean_absolute_difference_in_changes_between_members_as_percent_of_their_mean_size": 2.1}}}, {"quantity": "the threshold at 0 K of dissociative ionisation, in eV", "methods_and_checks": ["A threshold is the least energy that an electron has to bring for the parts at rest, with no barrier or resonance calculated, and a negative one means that the step gives out energy. Single points in PySCF, in a triple-zeta basis with diffuse functions (quadruple zeta for CCSD(T)), on ωB97X-D3(BJ) structures, with a shared spin–orbit shift and, unless the value is vertical, zero-point energy. A member may never have been made. Each ion has the lowest form that any start reached. Other isomers weren't searched for, and may lie lower. The check that follows covers only the members that are marked as within it. On 16 measured thresholds of dissociative ionisation (of halomethanes, three hydrides and three carbonyls), ωB97M-V is off by a mean of 0.25 eV (2.1%), which passes the limit of 3% that was set beforehand, as do its trends."], "members": [{"member": "e⁻ + AsF2Cl → AsFCl⁺ + F + 2 e⁻ (X = F)", "ωB97M-V": 13.51, "PBE0-D3(BJ)": 13.47, "r²SCAN-D4": 13.6, "B2GP-PLYP-D3(BJ)": 13.49, "CCSD(T)": 13.58}, {"member": "e⁻ + AsClBr2 → AsClBr⁺ + Br + 2 e⁻ (X = Br)", "ωB97M-V": 10.97, "PBE0-D3(BJ)": 11.12, "r²SCAN-D4": 11.14, "B2GP-PLYP-D3(BJ)": 11.01, "CCSD(T)": 10.99}], "agreement": {"margin": 0.05, "all methods": {"on_each_member's_sign": {"agree": 2, "disagree": 0}, "on_each_pair's_order": {"agree": 1, "disagree": 0}}, "PBE0-D3(BJ) against ωB97M-V": {"on_each_member's_sign": {"agree": 2, "disagree": 0}, "on_each_pair's_order": {"agree": 1, "disagree": 0}, "mean_difference": 0.055, "mean_absolute_difference_as_percent_of_the_mean_size": 0.8, "mean_absolute_difference_in_changes_between_members_as_percent_of_their_mean_size": 7.5}, "r²SCAN-D4 against ωB97M-V": {"on_each_member's_sign": {"agree": 2, "disagree": 0}, "on_each_pair's_order": {"agree": 1, "disagree": 0}, "mean_difference": 0.13, "mean_absolute_difference_as_percent_of_the_mean_size": 1.1, "mean_absolute_difference_in_changes_between_members_as_percent_of_their_mean_size": 3.1}, "B2GP-PLYP-D3(BJ) against ωB97M-V": {"on_each_member's_sign": {"agree": 2, "disagree": 0}, "on_each_pair's_order": {"agree": 1, "disagree": 0}, "mean_difference": 0.01, "mean_absolute_difference_as_percent_of_the_mean_size": 0.2, "mean_absolute_difference_in_changes_between_members_as_percent_of_their_mean_size": 2.4}, "CCSD(T) against ωB97M-V": {"on_each_member's_sign": {"agree": 2, "disagree": 0}, "on_each_pair's_order": {"agree": 1, "disagree": 0}, "mean_difference": 0.045, "mean_absolute_difference_as_percent_of_the_mean_size": 0.4, "mean_absolute_difference_in_changes_between_members_as_percent_of_their_mean_size": 2.0}}}, {"quantity": "the threshold at 0 K of dissociative attachment, with the electron on what remains, in eV", "methods_and_checks": ["A threshold is the least energy that an electron has to bring for the parts at rest, with no barrier or resonance calculated, and a negative one means that the step gives out energy. Single points in PySCF, in a triple-zeta basis with diffuse functions (quadruple zeta for CCSD(T)), on ωB97X-D3(BJ) structures, with a shared spin–orbit shift and, unless the value is vertical, zero-point energy. A member may never have been made. Each ion has the lowest form that any start reached. Other isomers weren't searched for, and may lie lower. Thresholds of attachment aren't checked against measurements."], "members": [{"member": "e⁻ + AsF2Cl → AsFCl⁻ + F (X = F)", "ωB97M-V": 3.26, "PBE0-D3(BJ)": 3.22, "r²SCAN-D4": 3.4, "B2GP-PLYP-D3(BJ)": 3.29, "CCSD(T)": 3.31}, {"member": "e⁻ + AsClBr2 → AsClBr⁻ + Br (X = Br)", "note": "The methods disagree on the spin of AsClBr⁻: the triplet is lower in PBE0-D3(BJ) and r²SCAN-D4, by up to 0.08 eV. The relaxed AsClBr⁻ is taken as the singlet in every method.", "ωB97M-V": 0.62, "PBE0-D3(BJ)": 0.86, "r²SCAN-D4": 0.93, "B2GP-PLYP-D3(BJ)": 0.77, "CCSD(T)": 0.63}], "agreement": {"margin": 0.05, "all methods": {"on_each_member's_sign": {"agree": 2, "disagree": 0}, "on_each_pair's_order": {"agree": 1, "disagree": 0}}, "PBE0-D3(BJ) against ωB97M-V": {"on_each_member's_sign": {"agree": 2, "disagree": 0}, "on_each_pair's_order": {"agree": 1, "disagree": 0}, "mean_difference": 0.1, "mean_absolute_difference_as_percent_of_the_mean_size": 7.2, "mean_absolute_difference_in_changes_between_members_as_percent_of_their_mean_size": 10.6}, "r²SCAN-D4 against ωB97M-V": {"on_each_member's_sign": {"agree": 2, "disagree": 0}, "on_each_pair's_order": {"agree": 1, "disagree": 0}, "mean_difference": 0.225, "mean_absolute_difference_as_percent_of_the_mean_size": 11.6, "mean_absolute_difference_in_changes_between_members_as_percent_of_their_mean_size": 6.4}, "B2GP-PLYP-D3(BJ) against ωB97M-V": {"on_each_member's_sign": {"agree": 2, "disagree": 0}, "on_each_pair's_order": {"agree": 1, "disagree": 0}, "mean_difference": 0.09, "mean_absolute_difference_as_percent_of_the_mean_size": 4.6, "mean_absolute_difference_in_changes_between_members_as_percent_of_their_mean_size": 4.5}, "CCSD(T) against ωB97M-V": {"on_each_member's_sign": {"agree": 2, "disagree": 0}, "on_each_pair's_order": {"agree": 1, "disagree": 0}, "mean_difference": 0.03, "mean_absolute_difference_as_percent_of_the_mean_size": 1.5, "mean_absolute_difference_in_changes_between_members_as_percent_of_their_mean_size": 1.5}}}]}